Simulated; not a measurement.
{"formula": "Cs2NbCl6", "space_group": "Fm-3m", "property": "electric field gradients and quadrupole couplings", "method": {"name": "r²SCAN+rVV10", "program": "dft", "known_error": "In our tests on 74 crystals, none a known magnet or with a U, 83 quadrupole couplings lay typically 10% from the measured ones, but small ones can be far off, and in four salts with nearly degenerate d orbitals Fe's Mössbauer splittings were mostly 1.6 to 3 times too large."}, "notes": ["The gradients are for atoms at rest. Vzz is the tensor's principal value of largest size. A coupling is the size of eQVzz/h, for the isotope's tabulated quadrupole moment Q (Stone, IAEA, INDC(NDS)-0833, 2021).", "The gradients are those of the magnetic state, whose order, uneven filling of the orbitals or slight distortion can give a site a gradient or an asymmetry that the structure's symmetry forbids. Where it makes a site's atoms differ, the largest is given. An NQR line leaves out the hyperfine field of that order, which would split it.", "The remaining notes are on the crystal's structure and ground state.", "Without a U, the gap in r²SCAN+rVV10 of a compound with moments on an open d shell can be several times too narrow.", "r²SCAN+rVV10 can choose the wrong magnetic order, or give one to a crystal that really has none."], "caution": "The crystal's structure or ground state is in some doubt; see the notes after the results.", "values": {"sites": {"Cs": {"Vzz_1e21_V_per_m2": -1.21, "asymmetry": 0.0, "isotope": "133Cs", "quadrupole_coupling_size_MHz": 0.101, "highest_NQR_line_MHz": 0.022}, "Nb": {"Vzz_1e21_V_per_m2": -14.6, "asymmetry": 0.0, "isotope": "93Nb", "quadrupole_coupling_size_MHz": 113, "highest_NQR_line_MHz": 18.8}, "Cl": {"Vzz_1e21_V_per_m2": 7.03, "asymmetry": 0.45, "Vzz_axis": "along ⟨100⟩ (towards a neighbouring Nb)", "isotope": "35Cl", "quadrupole_coupling_size_MHz": 13.9, "highest_NQR_line_MHz": 7.18}}}, "structure": {"cell": {"a": 10.224}, "sites": [["Cs", "8c", 0.25, 0.25, 0.25], ["Nb", "4a", 0, 0, 0], ["Cl", "24e", 0.2373, 0, 0]], "relaxed_in": "r²SCAN+rVV10", "starting_structure": "a calculated one, made by putting other elements into a structure from the Materials Project or the Crystallography Open Database and relaxing it with the learned potential PET-OMat"}, "ground_state": {"method": "r²SCAN+rVV10", "program": "dft", "energy_above_hull_meV_per_atom": 0, "magnetic_order": "ferromagnetic"}, "notes_on_the_results": {"notes": ["By Löwdin's projections, Cl's p orbital along the axis of Vzz holds 1.72 electrons, and the two across it 1.82 each on average. These counts move charge from anions to cations, so they compare only between sites with like neighbours, and to about 0.03 electron. In our tests an imbalance of under 0.2 electron followed the gradient poorly.", "The remaining notes are on the crystal's structure and ground state.", "A distortion to a lower symmetry strains the crystal by up to 0.7% and shifts atoms by up to 0.02 Å, which is averaged out in the structure that is given."]}, "run_times": {"this_property": ["r²SCAN+rVV10 single point with electric field gradients (9 atoms, 5×5×5 k-mesh, spin-polarised): 68 s on 4 vCPUs (Intel Xeon).", "r²SCAN+rVV10 single point (9 atoms, 5×5×5 k-mesh, spin-polarised): 61 s on 4 vCPUs (Intel Xeon).", "Together these used 8.6 vCPU-minutes."]}}